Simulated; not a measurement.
{"formula": "Hf2AsS2", "space_group": "R-3m", "property": "optical response and colour of a metal", "method": {"name": "r²SCAN+rVV10", "program": "dft", "known_error": "In our tests on 21 metals, its reflectance near 633 nm missed the measured one by 4 percentage points in the median, but by 19 to 28 in copper, TiN and AuAl₂, and in an earlier test by 38 in VN."}, "notes": ["The spectrum is that of independent particles, without local fields or spin–orbit coupling. The free electrons' damping isn't calculated, but taken as 0.1 eV. The transitions between bands are smeared by 0.1 eV, and their lifetimes, which would smooth peaks and dips, are left out.", "A reflectance is a flat surface's at normal incidence, and the colour is that of its mirror reflection in daylight. They and ε are means over polarisations. The film is free-standing and has that mean ε, and the sunlight is AM1.5G. The sphere is far smaller than the wavelength, and a value for a range is a mean over photon energy. The dip is the lowest clear local minimum from 390 to 750 nm, and its place is only rough.", "Local fields would change ε most for light polarised perpendicular to its layers.", "The lowest plasmon is taken as the first energy at which ε₁ rises through zero with an ε₂ under 2, or under 5 if that zero is sharp. The strongest peak of energy loss can lie far higher."], "values": {"unscreened_plasma_energy_of_free_electrons_eV": 3.51, "least_unscreened_plasma_energy_over_polarisations_eV": 0.81, "polarisation_of_plasmon_and_onset": "across c", "lowest_plasmon_eV": 7.86, "interband_onset_eV": 0.75, "reflectance_percent": {"450 nm": 27, "550 nm": 25, "633 nm": 33, "650 nm": 34}, "permittivity_at_633_nm": {"ε1": 1.5, "ε2": 7.6}, "dip_in_reflectance": {"wavelength_nm": 520, "reflectance_percent": 23}, "interband_ε2": {"0.5 eV": 0.0, "0.75 eV": 0.65, "1 eV": 4.3, "1.25 eV": 15, "1.5 eV": 17, "2 eV": 7.0, "3 eV": 6.3, "5 eV": 9.6}, "colour_CIELAB": {"L*": 59, "a*": 10, "b*": 0, "C*": 10}, "sunlight_absorbed_by_an_opaque_piece_percent": 60, "daylight_through_a_10_nm_film_percent": 59, "width_of_hyperbolic_range_eV": 0.56, "absorption_of_a_small_sphere_in_water_um2_per_um3": {"400 to 700 nm": 14, "700 to 1350 nm": 8.4}, "mean_interband_ε2_from_800_to_2500_nm": 7.8}, "structure": {"cell": {"a": 3.691, "c": 27.031}, "sites": [["Hf", "6c", 0, 0, 0.3938], ["As", "3a", 0, 0, 0], ["S", "6c", 0, 0, 0.2215]], "relaxed_in": "r²SCAN+rVV10", "starting_structure": "a calculated one from the Alexandria database"}, "ground_state": {"method": "r²SCAN+rVV10", "program": "dft", "energy_above_hull_meV_per_atom": 54, "magnetic_order": "none"}, "notes_on_the_results": {"notes": ["The free electrons' plasma energy is 3.51 eV (4.3 across c and 0.8 along c). The plasmon is given for light polarised across c, where the crystal conducts best. That polarisation's ε₁ first rises through zero at 0.99 eV, but with an ε₂ of 6.3 that is too damped to count as a plasmon. The lowest zero that is sharp, or has little loss, is the plasmon at 7.86 eV. By axis, the lowest plasmons are: 7.86 eV (a zero at 0.99 eV is too damped) across c and 1.82 eV (a zero at 0.18 eV is too damped) along c.", "Up to 8 eV, the mean ε₂ of the transitions between bands has local peaks of 19 at 1.4 eV and 11 at 5.5 eV. For light polarised across c, the ε₂ of the transitions between bands first reaches 1 at 0.75 eV. A clear window, in which it stays under 1 just above the plasmon, is looked for only where the plasmon lies under 5 eV.", "At 633 nm, by axis, ε is 0.53 + 9.7i across c and 3.5 + 3.3i along c. Depending on the polarisation, it reflects 41% across c and 18% along c, a contrast of 23 points.", "Between 0.5 and 5 eV, a small sphere of it in water absorbs with its most prominent peak at 1.78 eV, where its cross-section for each volume is 20 μm² per μm³ and ε is −1.4 + 4.8i for the polarisation that absorbs most. By 5 eV that cross-section has risen further, to 38. The sphere's plasmon needs ε₁ near −3.5 and a small ε₂.", "From 0.3 eV, the lowest energy that is looked at, to 0.86 eV the crystal is hyperbolic: ε₁ is negative for one polarisation and positive for another, and in both larger in size than ε₂. The loss matters least at 0.58 eV, where ε is −37 + 9.1i across c and 16 + 0.33i along c. Its upper end is set by the negative ε₁, and just beyond it ε is −5.2 + 5.6i across c."]}, "run_times": {"this_property": ["r²SCAN+rVV10 single point with independent-particle optics (5 atoms, 722 k-points, 361-point k-mesh for the optics, 81 bands, k·p interpolation between the k-points): 38 s on 4 vCPUs (AMD EPYC)."]}}